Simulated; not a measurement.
{"formula": "K2TiPo3", "space_group": "C2/c", "property": "orbital make-up of the electronic states", "method": {"name": "r²SCAN+rVV10, with Löwdin's projections of the states", "program": "our DFT code", "known_error": "In our tests on 61 crystals, our DFT code and VASP agreed within 0.05 eV on a centre and 1 point on a share nine times in ten, but another choice of orbitals often changes a share by 10 to 60% of itself, and typically moves a centre by 0.1 eV, or by 0.3 for an early metal's d and 0.7 for a metal's p."}, "notes": ["Our DFT code projects the states on free atoms' orbitals, made orthogonal by Löwdin's method, and our own script averages over energy, so counts and shares are approximate.", "A shell's centre is the mean energy of the middle 80% of its filled states, over all its element's atoms, and its marks are the means around their 10% and 90% points. Its count includes its share of the bonds, so a formally empty shell has one too.", "Energies are from the valence-band top, and states are counted down to −17 eV. A shell may have gaps between its marks, so its centre is a mean and needn't be a level. Weight in a distant band can pull a mark far out, and the centre too.", "The shares of the highest filled and the lowest empty state are means over any states that are degenerate with them. Those within 0.3 eV can differ, since a flatter band nearby can outweigh that state.", "The rest of the states lies in shells that aren't named, such as most elements' outer s, or in no orbital, as between the atoms. Most metals' empty p shells aren't projected on, so their neighbours' counts and shares take in part of that weight.", "These states are calculated without spin–orbit coupling, which would split Po 6p, and could mix or swap the make-up of the band edges.", "The remaining notes are on the crystal's structure and ground state.", "Nearly all the compounds of Po from which the hull is built are copies of like elements' compounds, so a missing competing phase is likelier than usual.", "The ground state's two gaps alone don't show whether spin–orbit coupling has inverted the bands.", "Without spin–orbit coupling, the gap in r²SCAN+rVV10 of a compound of Pb, Bi or Po can be far wider than the real one, as it is in PbTe and Bi₂Te₃."], "values": {"filled_shells": {"K 3p": {"electrons_per_atom": 6.0, "centre_eV": -14.54, "lower_mark_eV": -14.6, "upper_mark_eV": -14.5}, "Ti 3d": {"electrons_per_atom": 2.7, "centre_eV": -1.91, "lower_mark_eV": -3.9, "upper_mark_eV": -0.9}, "Po 6p": {"electrons_per_atom": 4.7, "centre_eV": -1.97, "lower_mark_eV": -3.4, "upper_mark_eV": -0.7}}, "shares_within_0.3_eV_of_the_valence_band_top_percent": {"Po 6p": 80, "Ti 3d": 15, "the rest": 5}, "shares_within_0.3_eV_of_the_conduction_band_bottom_percent": {"Ti 3d": 84, "Po 6p": 10, "the rest": 6}, "shares_of_the_highest_filled_state_percent": {"Po 6p": 78, "Ti 3d": 20, "the rest": 2}, "shares_of_the_lowest_empty_state_percent": {"Ti 3d": 86, "Po 6p": 6, "the rest": 8}}, "structure": {"cell": {"a": 12.71, "b": 9.389, "c": 7.713, "beta": 97.28}, "sites": [["K", "8f", 0.1544, 0.179, 0.1791], ["Ti", "4e", 0, 0.586, 0.25], ["Po", "4e", 0, 0.867, 0.25], ["Po", "8f", 0.149, 0.4583, 0.4968]], "relaxed_in": "r²SCAN+rVV10", "starting_structure": "a guess, made by putting other elements into another crystal's structure, with its cell estimated from like compounds, by learned potentials and a fit to DFT's volumes"}, "ground_state": {"method": "r²SCAN+rVV10", "program": "our DFT code", "energy_above_hull_meV_per_atom": 13, "magnetic_order": "none"}, "notes_on_the_results": {"notes": ["The highest energy at which K 3p holds most of the states is −14.49 eV, and the next band begins 1.35 eV above that.", "The remaining notes are on the crystal's structure and ground state.", "Another structure of this formula, one built by analogy with a form of K₂ZrTe₃, in space group P2_1/c, lies 13 meV per atom below the crystal."]}, "run_times": {"this_property": ["Our DFT code, r²SCAN+rVV10 single point with density of states (12 atoms, 4×4×4 k-mesh, 8×8×8 k-mesh for the density of states): 93 s on 16 vCPUs (Intel Xeon)."]}}